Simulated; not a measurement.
{"formula": "BP3N6", "space_group": "P2_1/c", "property": "spin–orbit splittings at the band edges", "method": {"name": "r²SCAN with spin–orbit coupling", "program": "dft", "known_error": "In our tests on 11 semiconductors with no atom heavier than tellurium, r²SCAN's split-off energies were typically 5% under the measured ones (in Carrier and Wei, arXiv:cond-mat/0403409), while its gaps are usually too narrow, and its spin splittings have had only one test against measurement (Sakano et al., arXiv:1205.3005)."}, "notes": ["The bands, and so the gap, were made self-consistent with spin–orbit coupling, with no atom moved.", "The crystal has an inversion, which with time reversal keeps every level twofold, so no band's spins are split.", "Coordinates of k are in the reciprocal axes of the conventional cell.", "The remaining notes are on the crystal's structure and ground state.", "The gap in r²SCAN is typically 20 to 30% too narrow, by our tests."], "values": {"r²SCAN_gap_without_the_coupling_eV": 5.06, "r²SCAN_gap_with_the_coupling_eV": 5.06, "valence_top_at": "zone-boundary point k = (0, 0.5, 0.5)", "conduction_bottom_at": "near k = (0, 0.31, 0)", "valence_spin_splitting_meV": 0, "valence_spin_splitting_coefficient_α_eV_Å": 0, "conduction_spin_splitting_meV": 0, "conduction_spin_splitting_coefficient_α_eV_Å": 0}, "structure": {"cell": {"a": 5.045, "b": 4.551, "c": 17.39, "beta": 106.4}, "sites": [["B", "4e", 0.2147, 0.0911, 0.3766], ["P", "4e", 0.0441, 0.0947, 0.2058], ["P", "4e", 0.2157, 0.6133, 0.036], ["P", "4e", 0.4602, 0.0888, 0.1181], ["N", "4e", 0.0548, 0.5543, 0.7946], ["N", "4e", 0.0757, 0.0154, 0.443], ["N", "4e", 0.2255, 0.068, 0.8578], ["N", "4e", 0.2878, 0.5559, 0.5372], ["N", "4e", 0.3298, 0.0498, 0.1902], ["N", "4e", 0.4909, 0.0566, 0.5947]], "relaxed_in": "r²SCAN", "starting_structure": "a calculated one from the Open Quantum Materials Database"}, "ground_state": {"method": "r²SCAN", "program": "dft", "energy_above_hull_meV_per_atom": 11, "magnetic_order": "none"}, "notes_on_the_results": {"notes": ["Without the coupling, neither edge is a threefold level that lies clear of the other bands, so no split-off energy is given."]}, "run_times": {"this_property": ["r²SCAN+SOC single point with band energies (40 atoms, 24 k-points, with a search for the band edges over many further k-points): 24 s on 16 vCPUs (AMD EPYC)."]}}